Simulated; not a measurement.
{"formula": "Hf6MnP2", "space_group": "P-62m", "property": "Bader charges", "method": {"name": "r²SCAN, with Bader's analysis of the density", "program": "our DFT code", "known_error": "In our tests on over 100 crystals, our DFT code's and VASP's mean charges of an element differed by 0.01 e in the median, and by about 0.3 e at most, in perchlorates, where our DFT code's match a calculation with all the electrons."}, "notes": ["Sites are numbered by element in the order of the structure's list, and are given only where an element's atoms differ by 0.05 e or more.", "A Bader charge is not an oxidation state: in a salt it's usually smaller, and in an alloy it also counts how the atoms share the space.", "Our own script averages the atoms' charges, and gives any maximum of the density on a bond between two like atoms of a non-metal or metalloid to those atoms.", "Electrons between the atoms, as in an electride, count as an atom's unless the density has a maximum there.", "The values leave out spin–orbit coupling.", "The remaining notes are on the crystal's structure and ground state.", "r²SCAN can give a metal moments that are too large, or that the real one lacks, and can choose the wrong order."], "structure": {"cell": {"a": 7.247, "c": 3.6}, "sites": [["Hf", "3f", 0.4131, 0, 0], ["Hf", "3g", 0.7472, 0, 0.5], ["Mn", "1a", 0, 0, 0], ["P", "2d", "1/3", "2/3", 0.5]], "relaxed_in": "r²SCAN", "starting_structure": "a calculated one from the Alexandria database"}, "values": {"mean_charges_e": {"Hf": 0.98, "Mn": -1.85, "P": -2.0}, "charges_of_unlike_sites_e": {"Hf1": 1.07, "Hf2": 0.89}, "mean_basin_volumes_Å3": {"Hf": 16.4, "Mn": 19.7, "P": 22.7}}, "ground_state": {"method": "r²SCAN", "program": "our DFT code", "energy_above_hull_meV_per_atom": 91, "magnetic_order": "antiferromagnetic"}, "run_times": {"this_property": ["Our DFT code, r²SCAN single point with Bader charges (18 atoms, 336 k-points, spin-polarised): 2.9 min on 16 vCPUs (AMD EPYC)."]}}